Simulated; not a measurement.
{"series": "Loss of a proton from M(I) with 1 × 5-aminotetrazolate, at a net charge of 0", "what_changes": "the element M", "about": "These values are gathered from the members' own records, and the series may have further members that aren't given here. A pair of members is compared in the methods that have both. The methods disagree on it if two put it in opposite orders, each by more than any stated margin, and it's otherwise too close to tell if one is within that margin. Signs are counted likewise. A percentage is null where the mean size is within the margin. Agreement between methods doesn't show that they're right.", "quantities": [{"quantity": "pKa, with 12 outer waters", "methods_and_checks": ["Single points in def2-TZVPD and SMD water, with any CCSD(T) in a local approximation (DLPNO) and near its basis limit, on B3LYP-D4's structures and vibrations of the lowest forms that a learned potential proposed, at 25 °C. Any CCSD(T) has ωB97M-V's outer waters. All methods share their arrangements, which scatter by about 6 kJ/mol a solute, so small differences between members may be chance. Against 183 pKa values of complexes and oxoacids that were measured, or follow from measured constants, ωB97M-V's values with 12 outer waters were 1.6 powers of ten off on average (26% of their mean size), with a mean error of −0.3. The other methods' average misses were: PBE0-D3(BJ) 2.2, r²SCAN-D4 2.6, CCSD(T) 2.1 (on 81). Between like-charged cases that differ only in the ion or the ligand, the 1548 changes were off by 55% of their measured mean size, and 90% of the 1221 of a power of ten or more had the right sign. Within one oxidation state, the 563 changes were off by 80% of their measured mean size, and 85% of the 362 of a power of ten or more had the right sign. The check of ωB97M-V, whose marks were 2 powers of ten, 50% and 85%, was missed. "], "members": [{"member": "Cu", "note": "[Cu(CH₂N₅)(H₂O)] ⇌ [Cu(CH₂N₅)(OH)]⁻ + H⁺.", "ωB97M-V": 7.8, "PBE0-D3(BJ)": 6.3, "r²SCAN-D4": 5.6, "CCSD(T)": 7.2}, {"member": "Ag", "note": "[Ag(CH₂N₅)(H₂O)] ⇌ [Ag(CH₂N₅)(OH)]⁻ + H⁺.", "ωB97M-V": 9.8, "PBE0-D3(BJ)": 8.5, "r²SCAN-D4": 6.9, "CCSD(T)": 9.4}, {"member": "Au", "note": "[Au(CH₂N₅)(H₂O)] ⇌ [Au(CH₂N₅)(OH)]⁻ + H⁺.", "ωB97M-V": 6.5, "PBE0-D3(BJ)": 6.3, "r²SCAN-D4": 4.7, "CCSD(T)": 5.8}], "agreement": {"margin": 0.5, "all methods": {"on_each_member's_sign": {"agree": 3, "disagree": 0}, "on_each_pair's_order": {"agree": 2, "disagree": 0, "too_close_to_tell": 1}}, "PBE0-D3(BJ) against ωB97M-V": {"on_each_member's_sign": {"agree": 3, "disagree": 0}, "on_each_pair's_order": {"agree": 2, "disagree": 0, "too_close_to_tell": 1}, "mean_difference": -1.0, "mean_absolute_difference_as_percent_of_the_mean_size": 12.4, "mean_absolute_difference_in_changes_between_members_as_percent_of_their_mean_size": 39.4}, "r²SCAN-D4 against ωB97M-V": {"on_each_member's_sign": {"agree": 3, "disagree": 0}, "on_each_pair's_order": {"agree": 3, "disagree": 0}, "mean_difference": -2.3, "mean_absolute_difference_as_percent_of_the_mean_size": 28.6, "mean_absolute_difference_in_changes_between_members_as_percent_of_their_mean_size": 33.3}, "CCSD(T) against ωB97M-V": {"on_each_member's_sign": {"agree": 3, "disagree": 0}, "on_each_pair's_order": {"agree": 3, "disagree": 0}, "mean_difference": -0.567, "mean_absolute_difference_as_percent_of_the_mean_size": 7.1, "mean_absolute_difference_in_changes_between_members_as_percent_of_their_mean_size": 9.1}}}, {"quantity": "pKa, with no outer waters", "methods_and_checks": ["Single points in def2-TZVPD and SMD water, with any CCSD(T) in a local approximation (DLPNO) and near its basis limit, on B3LYP-D4's structures and vibrations of the lowest forms that a learned potential proposed, at 25 °C. Each species' form was chosen by ωB97M-V, allowing for outer waters, and so needn't be its lowest without them, or in another method. Against 184 pKa values of complexes and oxoacids that were measured, or follow from measured constants, ωB97M-V's values with no outer waters were 3.7 powers of ten off on average (61% of their mean size), with a mean error of −1.6. The other methods' average misses were: PBE0-D3(BJ) 3.7, r²SCAN-D4 3.6, LC-ωPBE-D3(BJ) 3.8, CCSD(T) 4.3 (on 98). Between like-charged cases that differ only in the ion or the ligand, the 1583 changes were off by 91% of their measured mean size, and 87% of the 1256 of a power of ten or more had the right sign. Within one oxidation state, the 564 changes were off by 118% of their measured mean size, and 85% of the 363 of a power of ten or more had the right sign. The check of ωB97M-V, whose marks were 2 powers of ten, 50% and 85%, was missed. "], "members": [{"member": "Cu", "note": "[Cu(CH₂N₅)(H₂O)] ⇌ [Cu(CH₂N₅)(OH)]⁻ + H⁺.", "ωB97M-V": 7.0, "PBE0-D3(BJ)": 9.3, "r²SCAN-D4": 6.8, "LC-ωPBE-D3(BJ)": 9.3, "CCSD(T)": 8.0}, {"member": "Ag", "note": "[Ag(CH₂N₅)(H₂O)] ⇌ [Ag(CH₂N₅)(OH)]⁻ + H⁺.", "ωB97M-V": 9.9, "PBE0-D3(BJ)": 11.8, "r²SCAN-D4": 9.4, "LC-ωPBE-D3(BJ)": 12.4, "CCSD(T)": 11.1}, {"member": "Au", "note": "[Au(CH₂N₅)(H₂O)] ⇌ [Au(CH₂N₅)(OH)]⁻ + H⁺.", "ωB97M-V": 4.0, "PBE0-D3(BJ)": 5.7, "r²SCAN-D4": 3.9, "LC-ωPBE-D3(BJ)": 6.5, "CCSD(T)": 5.0}], "agreement": {"margin": 0.5, "all methods": {"on_each_member's_sign": {"agree": 3, "disagree": 0}, "on_each_pair's_order": {"agree": 3, "disagree": 0}}, "PBE0-D3(BJ) against ωB97M-V": {"on_each_member's_sign": {"agree": 3, "disagree": 0}, "on_each_pair's_order": {"agree": 3, "disagree": 0}, "mean_difference": 1.97, "mean_absolute_difference_as_percent_of_the_mean_size": 28.2, "mean_absolute_difference_in_changes_between_members_as_percent_of_their_mean_size": 10.2}, "r²SCAN-D4 against ωB97M-V": {"on_each_member's_sign": {"agree": 3, "disagree": 0}, "on_each_pair's_order": {"agree": 3, "disagree": 0}, "mean_difference": -0.267, "mean_absolute_difference_as_percent_of_the_mean_size": 3.8, "mean_absolute_difference_in_changes_between_members_as_percent_of_their_mean_size": 6.8}, "LC-ωPBE-D3(BJ) against ωB97M-V": {"on_each_member's_sign": {"agree": 3, "disagree": 0}, "on_each_pair's_order": {"agree": 3, "disagree": 0}, "mean_difference": 2.43, "mean_absolute_difference_as_percent_of_the_mean_size": 34.9, "mean_absolute_difference_in_changes_between_members_as_percent_of_their_mean_size": 3.4}, "CCSD(T) against ωB97M-V": {"on_each_member's_sign": {"agree": 3, "disagree": 0}, "on_each_pair's_order": {"agree": 3, "disagree": 0}, "mean_difference": 1.07, "mean_absolute_difference_as_percent_of_the_mean_size": 15.3, "mean_absolute_difference_in_changes_between_members_as_percent_of_their_mean_size": 3.4}}}]}